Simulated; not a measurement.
{"formula": "Pd4Pt3Au2", "space_group": "C2/m", "property": "relaxed structure and formation energy", "method": {"name": "r²SCAN", "program": "our DFT code", "known_error": "On alloys and other crystals with few anions or none in our tests, it missed measured formation enthalpies by 0.05 eV per atom and volumes by 1.5% on average. Its competing phases and elements may have used any of our builds. Put on one zero, their energies agreed within 0.13 meV per atom in nine of ten, but about one magnetic run in fifty ended in another state."}, "notes": ["A learned potential took the relaxation's first steps, and DFT finished it. No distortion of lower symmetry was looked for, except any that an order of spins or orbitals brings, so the crystal may be unstable against one.", "The values with spin–orbit coupling rest on a further run, with no atom moved and the spins started along c. All the others leave it out. In our tests on six compounds, our DFT code and VASP differed by 0.01 eV per atom on average in the coupling's effect on the formation energy.", "The hull is built from a list of measured and predicted phases of these elements, in the same method. Most of those were relaxed by a learned potential and then loosely by DFT, which in a few left the potential's cell as it was.", "In our tests the cohesive energies of 22 transition metals missed by 0.4 eV per atom on average, and a compound carries its elements' errors in proportion.", "The states at the Fermi level are averaged over about 0.1 eV.", "A label such as Pd1 counts that element's sites, in the structure's order.", "The formation energy is relative to fcc Pd (ferromagnetic in r²SCAN, unlike the real metal; the moments lower that metal by about 10 meV per Pd atom), fcc Pt and fcc Au.", "Our list of phases has no other structure of this formula, so none was compared."], "caution": "Some of these results are doubtful; see the notes after them.", "structure": {"cell": {"a": 14.55, "b": 2.776, "c": 7.697, "beta": 114.93}, "sites": [["Pd", "4i", 0.1859, 0, 0.3341], ["Pd", "4i", 0.4806, 0, 0.669], ["Pt", "2a", 0, 0, 0], ["Pt", "4i", 0.1458, 0, 0.6567], ["Au", "4i", 0.3343, 0, 0.0013]], "relaxed_in": "r²SCAN", "before_relaxation": {"source": "a calculated one from the Alexandria database", "space_group": "C2/m", "cell": {"a": 14.717, "b": 2.789, "c": 7.767, "beta": 114.88}, "sites": [["Pd", "4i", 0.1846, 0, 0.3334], ["Pd", "4i", 0.4818, 0, 0.6691], ["Pt", "2a", 0, 0, 0], ["Pt", "4i", 0.147, 0, 0.6566], ["Au", "4i", 0.3343, 0, 0.0016]]}}, "values": {"formation_energy_eV_per_atom": 0.033, "energy_above_hull_meV_per_atom": 103, "cohesive_energy_eV_per_atom": 4.44, "band_gap_eV": 0.0, "states_at_fermi_level_per_eV_per_atom": 1.23, "unenhanced_sommerfeld_coefficient_mJ_per_K2_per_mol_of_atoms": 2.89, "density_g_per_cm3": 16.55, "volume_Å3_per_atom": 15.66, "magnetic_order": "ferromagnetic", "kind_of_order_is_decided_in_this_method": false, "net_moment_μB_per_formula_unit": 2.04, "formation_energy_with_spin_orbit_eV_per_atom": 0.023, "band_gap_with_spin_orbit_eV": 0.0, "dimensions_of_bonding": 3, "is_polar": false, "nearest_neighbours_Å": {"Au–Au": 2.78, "Pd–Pd": 2.78, "Pt–Pt": 2.78}, "neighbours": {"Pd1": "6 Pd (4 at 2.78 and 2 at 2.81 Å), 4 Pt (1 at 2.78, 2 at 2.79 and 1 at 2.84 Å) and 2 Au at 2.84 Å [anticuboctahedron]", "Pd2": "5 Pd (4 at 2.78 and 1 at 2.89 Å), 6 Pt (2 at 2.78 and 4 at 2.81 Å) and 1 Au at 2.82 Å [anticuboctahedron]", "Pt1": "2 Pt at 2.78 Å, 4 Au at 2.79 Å and 6 Pd (4 at 2.81 and 2 at 2.84 Å) [cuboctahedron]", "Pt2": "2 Pt at 2.78 Å, 7 Pd (3 at 2.78, 2 at 2.79 and 2 at 2.81 Å) and 3 Au (2 at 2.88 and 1 at 2.90 Å) [anticuboctahedron]", "Au": "4 Au (2 at 2.78 and 2 at 2.81 Å), 5 Pt (2 at 2.79, 2 at 2.88 and 1 at 2.90 Å) and 3 Pd (1 at 2.82 and 2 at 2.84 Å) [cuboctahedron]"}, "lowest_mixture_of_other_formulas": [{"formula": "PdAu", "space_group": "I4_1/amd", "share_of_atoms": 0.444, "formation_energy_eV_per_atom": -0.111, "structure_is_from": "our own calculations"}, {"formula": "Pd3Pt5", "space_group": "R-3m", "share_of_atoms": 0.444, "formation_energy_eV_per_atom": -0.036, "structure_is_from": "Alexandria"}, {"formula": "PdPt", "space_group": "R-3m", "share_of_atoms": 0.111, "formation_energy_eV_per_atom": -0.04, "structure_is_from": "the Materials Project"}], "energy_above_that_mixture_meV_per_atom": 103}, "notes_on_the_results": {"notes": ["The magnetic order is undecided, since the lowest states are too close to rank with confidence. DFT often gives a metal weak moments that the real one lacks, so this one's may not be real.", "Its states at the Fermi level have no value with spin–orbit coupling, since the ground state and the further runs with it and without it don't all have the same net moment, which may or may not be the coupling's doing.", "The moments vanish in a run with spin–orbit coupling, so the magnetic order that is given may exist only without it."]}, "run_times": {"relaxation_and_ground_state": ["The learned potential PET-MAD, first guess at the structure, which DFT may not use (9 atoms): 17 s on 4 vCPUs (AMD EPYC).", "Our DFT code, r²SCAN single point, 2 runs (9 atoms): 17 s (64 k-points, spin-polarised) and 32 s (324 k-points, light settings) on 4 vCPUs (Intel Xeon).", "Our DFT code, r²SCAN single point, 11 runs (9 atoms): from 7 s to 24 s (both of those: 324 k-points, spin-polarised, light settings) on 16 vCPUs, summing to 2.6 min.", "Our DFT code, r²SCAN relaxation, 3 runs (9 atoms): from 22 s (300 k-points, spin-polarised, 5 steps) to 32 s (648 k-points, 5 steps) on 16 vCPUs, summing to 82 s.", "Our DFT code, r²SCAN single point with band energies (9 atoms, 648 k-points, bands at 414 k-points, spin-polarised): 78 s on 16 vCPUs (Intel Xeon).", "Our DFT code, r²SCAN single point with density of states (9 atoms, 144 k-points, 1,152-point k-mesh for the density of states, spin-polarised): 16 s on 16 vCPUs (AMD EPYC).", "Our DFT code, r²SCAN+SOC single point with density of states, 2 runs (9 atoms, 144 k-points, 1,152-point k-mesh for the density of states): 66 s to 2.2 min each on 16 vCPUs (Intel Xeon).", "Our DFT code, r²SCAN+SOC single point with density of states (9 atoms, 144 k-points, 1,152-point k-mesh for the density of states): 5.5 min on 32 vCPUs (Intel Xeon).", "Together these used 5.4 vCPU-hours."]}}